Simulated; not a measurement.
{"formula": "LaP3O9", "space_group": "C222_1", "property": "surface energy and band edges", "of": {"face": "(0 1 0)", "termination": "2 O, with 2 P at 1.46 Å beneath it as cut"}, "method": {"name": "r²SCAN on a slab, with HSE06 for the band edges that are marked so", "program": "dft", "known_error": "In our tests on ten faces, ionisation energies were on average 0.4 eV off in HSE06 and 0.8 in r²SCAN, and up to 1.1 and 1.7 too low (MgO), and seven faces' affinities 0.3 and 0.4 eV off on average, and up to 0.9 and 1.2; the surface energy is untested."}, "notes": ["The band edges are the crystal's own, and leave out the face's states in the gap.", "The cut isn't flat, but goes round some atoms.", "The cut breaks 6.2 La–O (2.43 Å) bonds per nm², for the two new faces together.", "The slab is bare and stoichiometric. A learned potential (PET-OMat) chose its cut and starting positions, from which r²SCAN relaxed it, with its middle held. A reconstruction may have been missed.", "The remaining notes are on the crystal's structure and ground state.", "The gap in r²SCAN is typically 20 to 30% too narrow, by our tests."], "caution": "The crystal's structure or ground state is in some doubt; see the notes after the results.", "structure": {"cell": {"a": 8.678, "b": 11.314, "c": 7.424}, "sites": [["La", "4a", 0.1267, 0, 0], ["P", "4a", 0.7475, 0, 0], ["P", "8c", 0.0075, 0.3262, 0.451], ["O", "4b", 0, 0.3768, 0.25], ["O", "8c", 0.0231, 0.1976, 0.0438], ["O", "8c", 0.1384, 0.3916, 0.96], ["O", "8c", 0.15, 0.3725, 0.5356], ["O", "8c", 0.1563, 0.0194, 0.6658]], "relaxed_in": "r²SCAN", "starting_structure": "a measured one from the Crystallography Open Database", "slab": {"atoms": 78, "thickness_A": 17.0, "surface_cell": {"a": 7.42, "b": 8.68, "gamma": 90.0}}}, "values": {"surface_energy_J_per_m2": 0.68, "ionisation_energy_eV": 10.31, "electron_affinity_eV": 4.76, "ionisation_energy_hse06_eV": 11.21, "electron_affinity_hse06_eV": 3.71, "gap_at_face_eV": 4.16, "filled_surface_states_above_valence_top_eV": 1.27, "empty_surface_states_below_conduction_bottom_eV": 0.12, "tensile_surface_stress_averaged_over_directions_N_per_m": 1.4, "outer_atoms_move_out_from_slab_middle_A": {"O": 0.03}}, "ground_state": {"method": "r²SCAN", "program": "dft", "energy_above_hull_meV_per_atom": 0, "magnetic_order": "none"}, "notes_on_the_results": {"notes": ["The remaining notes are on the crystal's structure and ground state.", "Learned potentials relaxed some other structures of this formula and put them higher, and DFT didn't calculate them, so one may still be lower."]}, "run_times": {"this_property": ["The learned potential PET-OMat, first guess at the structure, which DFT may not use (26 atoms): 12 s on 4 vCPUs (AMD EPYC).", "The learned potential PET-OMat, screening and relaxations of candidate slabs, 4 runs: from 5.2 min (at most 128 atoms, 1 face) to 19 min (at most 128 atoms, 12 faces) on 16 vCPUs, summing to 40 min.", "r²SCAN relaxation in a fixed cell, 6 runs (cell with vacuum): from 31 s (52 atoms, 9 k-points, 7 steps) to 7.0 min (156 atoms, 6 k-points, 20 steps) on 16 vCPUs (AMD EPYC), summing to 12 min.", "r²SCAN single point, 11 runs: from 14 s (52 atoms, 24 k-points) to 9.2 min (156 atoms, 32 k-points, cell with vacuum) on 16 vCPUs (AMD EPYC), summing to 19 min.", "r²SCAN single point, 5 runs: from 20 s (26 atoms, 36 k-points) to 40 s (52 atoms, 4 k-points, cell with vacuum) on 4 vCPUs (AMD EPYC), summing to 2.3 min.", "r²SCAN single point with band energies, 3 runs (cell with vacuum): from 41 s (78 atoms, 9 k-points, bands at 16 k-points) to 5.0 min (156 atoms, 6 k-points, bands at 17 k-points) on 16 vCPUs (AMD EPYC), summing to 6.7 min.", "r²SCAN single point with band energies (26 atoms, 3×3×3 k-mesh, bands at 1 k-point): 17 s on 4 vCPUs (AMD EPYC).", "HSE06 single point with band energies (26 atoms, 3×3×3 k-mesh, bands at 1 k-point): 36 s on 16 vCPUs (AMD EPYC).", "HSE06 single point, 2 runs (52 atoms, 4 k-points, cell with vacuum): 6.5 to 9.5 min each on 16 vCPUs (AMD EPYC).", "Together these used 25 vCPU-hours.", "These runs were for 4 cuts of its faces together."]}}